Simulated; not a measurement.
{"formula": "Mg4Zn3Sb2O12", "space_group": "C2/c", "property": "orbital make-up of the electronic states", "method": {"name": "r²SCAN, with Löwdin's projections of the states", "program": "our DFT code", "known_error": "In our tests on 61 crystals, our DFT code and VASP agreed within 0.05 eV on a centre and 1 point on a share nine times in ten, but another choice of orbitals often changes a share by 10 to 60% of itself, and typically moves a centre by 0.1 eV, or by 0.3 for an early metal's d and 0.7 for a metal's p."}, "notes": ["Our DFT code projects the states on free atoms' orbitals, made orthogonal by Löwdin's method, and our own script averages over energy, so counts and shares are approximate.", "A shell's centre is the mean energy of the middle 80% of its filled states, over all its element's atoms, and its marks are the means around their 10% and 90% points. Its count includes its share of the bonds, so a formally empty shell has one too.", "What a shell has below the lowest energy that is counted, as in the 2s bands of N, O and F, is left out, so its count can be short.", "In our tests against measurement (in arXiv:1505.05245 and arXiv:2007.11150), r²SCAN put the d states of Zn and Cd 1.6 to 3.2 eV too high.", "Energies are from the valence-band top, and states are counted down to −12 eV, or −17 for Zn 3d and Sb 5s. A shell may have gaps between its marks, so its centre is a mean and needn't be a level. Weight in a distant band can pull a mark far out, and the centre too.", "The shares of the highest filled and the lowest empty state are means over any states that are degenerate with them. Those within 0.3 eV can differ, since a flatter band nearby can outweigh that state.", "These states are calculated without spin–orbit coupling, which would split Sb 5p.", "The remaining notes are on the crystal's structure and ground state.", "The gap of an oxide of Zn, Cd, In or tetravalent Sn in r²SCAN is often half the real one."], "caution": "Some of these results are doubtful; see the notes after them.", "structure": {"cell": {"a": 8.561, "b": 8.569, "c": 13.384, "beta": 107.31}, "sites": [["Mg", "4a", 0, 0, 0], ["Mg", "4c", 0.25, 0.25, 0], ["Mg", "8f", 0.0786, 0.2415, 0.1621], ["Zn", "4e", 0, 0.8594, 0.25], ["Zn", "8f", 0.156, 0.3564, 0.5749], ["Sb", "8f", 0.1729, 0.4947, 0.3361], ["O", "8f", 0.0181, 0.2341, 0.0074], ["O", "8f", 0.0737, 0.4924, 0.1757], ["O", "8f", 0.0989, -0.0011, 0.6676], ["O", "8f", 0.1567, 0.2654, 0.3268], ["O", "8f", 0.1766, 0.2751, 0.8364], ["O", "8f", 0.2471, 0.4984, 0.9898]], "relaxed_in": "r²SCAN", "starting_structure": "a guess, made by putting other elements into another crystal's structure, and relaxing or resizing it with learned potentials"}, "values": {"filled_shells": {"Zn 3d": {"electrons_per_atom": 9.9, "centre_eV": -4.19, "lower_mark_eV": -5.1, "upper_mark_eV": -2.0}, "Sb 5s": {"electrons_per_atom": 0.7, "centre_eV": -8.24, "lower_mark_eV": -8.6, "upper_mark_eV": -6.6}, "Sb 5p": {"electrons_per_atom": 1.1, "centre_eV": -4.93, "lower_mark_eV": -6.0, "upper_mark_eV": -3.1}, "O 2p": {"electrons_per_atom": 5.3, "centre_eV": -2.49, "lower_mark_eV": -5.4, "upper_mark_eV": -0.4}}, "shares_within_0.3_eV_of_the_valence_band_top_percent": {"O 2p": 91, "Zn 3d": 6, "the rest": 3}, "shares_within_0.3_eV_of_the_conduction_band_bottom_percent": {"Sb 5s": 21, "O 2p": 20, "the rest": 58}, "shares_of_the_highest_filled_state_percent": {"O 2p": 90, "Zn 3d": 8, "the rest": 2}, "shares_of_the_lowest_empty_state_percent": {"Sb 5s": 21, "O 2p": 16, "the rest": 63}}, "ground_state": {"method": "r²SCAN", "program": "our DFT code", "energy_above_hull_meV_per_atom": 2, "magnetic_order": "none"}, "notes_on_the_results": {"notes": ["The rest of the states lies in shells that aren't named, such as most elements' outer s, or in no orbital, as between the atoms. At the conduction-band bottom it is so large that the named shells are a poor description. Most metals' empty p shells aren't projected on, so their neighbours' counts and shares take in part of that weight."]}, "run_times": {"this_property": ["Our DFT code, r²SCAN single point with density of states (42 atoms, 75 k-points, 500-point k-mesh for the density of states): 1.7 min on 16 vCPUs (AMD EPYC)."]}}